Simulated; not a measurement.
{"formula": "Sr2GeO4", "space_group": "P2_1/c", "property": "Bader charges", "method": {"name": "r²SCAN, with Bader's analysis of the density", "program": "our DFT code", "known_error": "In our tests on over 100 crystals, our DFT code's and VASP's mean charges of an element differed by 0.01 e in the median, and by about 0.3 e at most, in perchlorates, where our DFT code's match a calculation with all the electrons."}, "notes": ["A Bader charge is not an oxidation state: in a salt it's usually smaller, and in an alloy it also counts how the atoms share the space.", "Our own script averages the atoms' charges, and gives any maximum of the density on a bond between two like atoms of a non-metal or metalloid to those atoms.", "The remaining notes are on the crystal's structure and ground state.", "The gap in r²SCAN is typically 20 to 30% too narrow, by our tests."], "values": {"mean_charges_e": {"Sr": 1.63, "Ge": 2.36, "O": -1.41}, "mean_basin_volumes_Å3": {"Sr": 16.7, "Ge": 7.9, "O": 15.7}}, "structure": {"cell": {"a": 5.844, "b": 7.218, "c": 11.096, "beta": 116.92}, "sites": [["Sr", "4e", 0.0193, 0.0028, 0.3002], ["Sr", "4e", 0.2994, 0.6535, 0.571], ["Ge", "4e", 0.347, 0.217, 0.5821], ["O", "4e", 0.1437, 0.1693, 0.138], ["O", "4e", 0.2653, 0.1709, 0.9253], ["O", "4e", 0.2753, 0.5176, 0.061], ["O", "4e", 0.3269, 0.7472, 0.3081]], "relaxed_in": "r²SCAN", "starting_structure": "a calculated one from the Materials Project"}, "ground_state": {"method": "r²SCAN", "program": "our DFT code", "energy_above_hull_meV_per_atom": 0, "magnetic_order": "none"}, "run_times": {"this_property": ["Our DFT code, r²SCAN single point with Bader charges (28 atoms, 90 k-points): 19 s on 16 vCPUs (AMD EPYC)."]}}